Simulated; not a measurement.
{"formula": "Cs2Sb3O(PO4)3", "space_group": "P-1", "property": "Bader charges", "method": {"name": "r²SCAN, with Bader's analysis of the density", "program": "our DFT code", "known_error": "In our tests on over 100 crystals, our DFT code's and VASP's mean charges of an element differed by 0.01 e in the median, and by about 0.3 e at most, in perchlorates, where our DFT code's match a calculation with all the electrons."}, "notes": ["Sites are numbered by element in the order of the structure's list, and are given only where an element's atoms differ by 0.05 e or more.", "A Bader charge is not an oxidation state: in a salt it's usually smaller, and in an alloy it also counts how the atoms share the space.", "Our own script averages the atoms' charges, and gives any maximum of the density on a bond between two like atoms of a non-metal or metalloid to those atoms.", "The values leave out spin–orbit coupling.", "The remaining notes are on the crystal's structure and ground state.", "The gap in r²SCAN is typically 20 to 30% too narrow, by our tests."], "structure": {"cell": {"a": 7.362, "b": 9.693, "c": 11.698, "alpha": 98.72, "beta": 105.05, "gamma": 109.04}, "sites": [["Cs", "2i", 0.0213, 0.1328, 0.2084], ["Cs", "2i", 0.3687, 0.6242, 0.5828], ["Sb", "2i", 0.0715, 0.4047, 0.8105], ["Sb", "2i", 0.3723, 0.1243, 0.6326], ["Sb", "2i", 0.4902, 0.7339, 0.9571], ["P", "2i", 0.0232, 0.2163, 0.5406], ["P", "2i", 0.3317, 0.5321, 0.1659], ["P", "2i", 0.3928, 0.9531, 0.1454], ["O", "2i", 0.0107, 0.3534, 0.6237], ["O", "2i", 0.0937, 0.1192, 0.6267], ["O", "2i", 0.1693, 0.535, 0.23], ["O", "2i", 0.1821, 0.2711, 0.4804], ["O", "2i", 0.193, 0.8765, 0.5479], ["O", "2i", 0.2457, 0.8886, 0.2095], ["O", "2i", 0.2469, 0.6104, 0.8159], ["O", "2i", 0.2675, 0.5621, 0.0398], ["O", "2i", 0.3329, 0.8695, 0.0092], ["O", "2i", 0.3493, 0.3797, 0.1606], ["O", "2i", 0.3947, 0.0532, 0.7867], ["O", "2i", 0.4295, 0.1218, 0.1533], ["O", "2i", 0.4612, 0.3428, 0.7514]], "relaxed_in": "r²SCAN", "starting_structure": "a measured one from the Crystallography Open Database"}, "values": {"mean_charges_e": {"Cs": 0.91, "Sb": 2.05, "P": 3.86, "O": -1.5}, "charges_of_unlike_sites_e": {"O1": -1.5, "O2": -1.47, "O3": -1.49, "O4": -1.57, "O5": -1.54, "O6": -1.56, "O7": -1.27, "O8": -1.55, "O9": -1.51, "O10": -1.55, "O11": -1.48, "O12": -1.52, "O13": -1.53}, "mean_basin_volumes_Å3": {"Cs": 36.9, "Sb": 21.5, "P": 2.9, "O": 16.5}}, "ground_state": {"method": "r²SCAN", "program": "our DFT code", "energy_above_hull_meV_per_atom": 0, "magnetic_order": "none"}, "run_times": {"this_property": ["Our DFT code, r²SCAN single point with Bader charges (42 atoms, 60 k-points): 45 s on 16 vCPUs (AMD EPYC)."]}}